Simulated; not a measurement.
{"formula": "LaNiRhP2", "space_group": "P4/nmm", "property": "plasma frequency and Fermi velocity", "method": {"name": "r²SCAN", "program": "The DFT code and BoltzTraP2 26.3.1", "known_error": "In our tests on 28 metals, its plasma frequencies missed the measured ones by 13% in the median and were mostly too high, most of all in the magnets Fe and FeSn, at 1.7 and 2.6 times the measured."}, "notes": ["BoltzTraP2 interpolated the bands from 5290 irreducible k-points. The sums over the Fermi surface are at 300 K, without spin–orbit coupling. The plasma frequency is Drude's, unscreened. All electrons are taken to have one mean free path λ, which isn't calculated. Correlations that make electrons heavier are left out."], "values": {"plasma_frequency_eV": 2.31, "rms_fermi_velocity_1e5_m_per_s": 3.43, "resistivity_times_mean_free_path_1e-16_ohm_m2": 38.5, "lowest_plasma_frequency_eV": 2.21, "highest_plasma_frequency_eV": 2.36, "resistivity_times_mean_free_path_along_best_axis_1e-16_ohm_m2": 35.3, "resistivity_times_mean_free_path_along_worst_axis_1e-16_ohm_m2": 47.1}, "structure": {"origin_choice": 2, "cell": {"a": 4.113, "c": 9.481}, "sites": [["La", "2c", 0.25, 0.25, 0.2617], ["Ni", "2c", 0.25, 0.25, 0.6083], ["Rh", "2a", 0.75, 0.25, 0], ["P", "2b", 0.75, 0.25, 0.5], ["P", "2c", 0.25, 0.25, 0.8585]], "relaxed_in": "r²SCAN", "starting_structure": "a calculated one from the Open Quantum Materials Database"}, "ground_state": {"method": "r²SCAN", "program": "dft", "energy_above_hull_meV_per_atom": 5, "magnetic_order": "none"}, "notes_on_the_results": {"notes": ["The plasma frequency is 2.36 eV in the ab plane and 2.21 along c, with a root mean square of 2.31. On their own k-mesh, these sums have 0.28 states per eV and atom at the Fermi level.", "The resistivity times λ is 35.3 × 10⁻¹⁶ Ω m² in the ab plane and 47.1 along c, with a harmonic mean of 38.5."]}, "run_times": {"this_property": ["r²SCAN single point with band energies (10 atoms, 294 k-points, bands at 56 k-points): 19 s on 4 vCPUs (AMD EPYC).", "r²SCAN single point with band energies, 14 runs (10 atoms, 294 k-points): from 8 s (bands at 135 k-points) to 31 s (bands at 1,323 k-points) on 16 vCPUs (AMD EPYC), summing to 4.3 min.", "BoltzTraP2, band interpolation and Boltzmann transport, 5 runs (10 atoms, 7 bands): from 3 s (56 irreducible k-points) to 41 s (2,023 irreducible k-points) on 4 vCPUs (AMD EPYC), summing to 62 s.", "BoltzTraP2, band interpolation and Boltzmann transport (10 atoms, 7 bands, 5,290 irreducible k-points): 3.2 min on 32 vCPUs (AMD EPYC).", "Together these used 2.9 vCPU-hours."]}}